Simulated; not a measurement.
{"formula": "CaY5Rh6", "space_group": "Immm", "property": "optical response and colour of a metal", "method": {"name": "r²SCAN", "program": "dft", "known_error": "In our tests on 21 metals, its reflectance near 633 nm missed the measured one by 4 percentage points in the median, but by 19 to 28 in copper, TiN and AuAl₂, and in an earlier test by 38 in VN."}, "notes": ["The spectrum is that of independent particles, without local fields or spin–orbit coupling. The free electrons' damping isn't calculated, but taken as 0.1 eV. The transitions between bands are smeared by 0.1 eV, and their lifetimes, which would smooth peaks and dips, are left out.", "A reflectance is a flat surface's at normal incidence, and the colour is that of its mirror reflection in daylight. They and ε are means over polarisations. The film is free-standing and has that mean ε, and the sunlight is AM1.5G. The sphere is far smaller than the wavelength, and a value for a range is a mean over photon energy. The dip is the lowest clear local minimum from 390 to 750 nm, and its place is only rough.", "The lowest plasmon is taken as the first energy at which ε₁ rises through zero with an ε₂ under 2, or under 5 if that zero is sharp. The strongest peak of energy loss can lie far higher. Over 8 eV ε₁ often grazes zero, so the plasmon can be many eV wide, and another zero could have counted. Its energy hasn't been tested against measurement."], "values": {"unscreened_plasma_energy_of_free_electrons_eV": 4.94, "least_unscreened_plasma_energy_over_polarisations_eV": 4.76, "polarisation_of_plasmon_and_onset": "none, as they are those of the mean ε", "lowest_plasmon_eV": 10.5, "interband_onset_eV": null, "reflectance_percent": {"450 nm": 32, "550 nm": 44, "633 nm": 56, "650 nm": 58}, "permittivity_at_633_nm": {"ε1": -5.2, "ε2": 9.0}, "dip_in_reflectance": {"wavelength_nm": 460, "reflectance_percent": 32}, "interband_ε2": {"0.5 eV": 61, "0.75 eV": 37, "1 eV": 33, "1.25 eV": 18, "1.5 eV": 13, "2 eV": 8.4, "3 eV": 8.8, "5 eV": 9.5}, "plasmonic_quality_−ε1/ε2_at_633_nm": 0.58, "colour_CIELAB": {"L*": 73, "a*": 5, "b*": 15, "C*": 16}, "sunlight_absorbed_by_an_opaque_piece_percent": 39, "daylight_through_a_10_nm_film_percent": 46, "width_of_hyperbolic_range_eV": 0.0, "absorption_of_a_small_sphere_in_water_um2_per_um3": {"400 to 700 nm": 25, "700 to 1350 nm": 6.1}, "mean_interband_ε2_from_800_to_2500_nm": 30}, "structure": {"cell": {"a": 4.831, "b": 6.82, "c": 14.447}, "sites": [["Ca", "2a", 0, 0, 0], ["Y", "2d", 0.5, 0, 0.5], ["Y", "4i", 0, 0, 0.3319], ["Y", "4j", 0.5, 0, 0.1626], ["Rh", "4h", 0, 0.2398, 0.5], ["Rh", "8l", 0, 0.255, 0.1699]], "relaxed_in": "r²SCAN", "starting_structure": "a calculated one from the Alexandria database"}, "ground_state": {"method": "r²SCAN", "program": "dft", "energy_above_hull_meV_per_atom": 0, "magnetic_order": "none"}, "notes_on_the_results": {"notes": ["The free electrons' plasma energy is 4.94 eV (5.1 along a, 4.8 along b and 4.9 along c). The mean ε₁ first rises through zero at 2.49 eV, but with an ε₂ of 7.1 that is too damped to count as a plasmon. The lowest zero that is sharp, or has little loss, is the plasmon at 10.50 eV.", "Up to 8 eV, the mean ε₂ of the transitions between bands has a local peak of 12 at 4.6 eV. It is already over 1 at 0.3 eV, the lowest energy that is looked at, so no onset is given. A clear window, in which it stays under 1 just above the plasmon, is looked for only where the plasmon lies under 5 eV.", "Between 0.5 and 5 eV, a small sphere of it in water absorbs with its most prominent peak at 2.44 eV, where its cross-section for each volume is 31 μm² per μm³ and ε is −0.54 + 7.3i. By 5 eV that cross-section has risen further, to 55. The sphere's plasmon needs ε₁ near −3.5 and a small ε₂."]}, "run_times": {"this_property": ["r²SCAN single point with independent-particle optics (12 atoms, 243 k-points, 215 bands, k·p interpolation between the k-points): 3.5 min on 4 vCPUs (AMD EPYC)."]}}